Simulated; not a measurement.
{"formula": "NiSi64", "space_group": "P-43m", "property": "surface energy and band edges", "of": {"face": "(1 0 0)", "terminations": ["8 Si, with 8 Si at 1.36 Å, 8 Si at 2.72 Å, 8 Si at 4.08 Å, 8 Si at 5.44 Å, 8 Si at 6.80 Å and NiSi8 at 8.16 Å beneath it as cut", "8 Si, with NiSi8 at 1.37 Å beneath it as cut"]}, "method": {"name": "r²SCAN on a slab, with HSE06 for the band edges that are marked so", "program": "dft", "known_error": "In our tests on ten faces, ionisation energies were on average 0.4 eV off in HSE06 and 0.8 in r²SCAN, and up to 1.1 and 1.7 too low (MgO), and seven faces' affinities 0.3 and 0.4 eV off on average, and up to 0.9 and 1.2; the surface energy is untested."}, "notes": ["The slab has no spin, so any moment that Ni would take up at the face is left out.", "The band edges given are the crystal's own.", "Broken Si–Si bonds may be left dangling, and a face that rebonds can have a far lower energy and other band edges.", "The surface stress is rough: in our test on one face of a metal, it went from 0.8 to 1.9 N/m with the mesh and the thickness.", "The cut breaks 13.5 Si–Si (2.35 to 2.36 Å) and 0.8 Ni–Si (2.71 Å) bonds per nm², for the two new faces together.", "The slab's two sides differ, so its energy and stress are their means, and any pair of numbers is in the order of the terminations.", "The slab is bare and stoichiometric. A learned potential (PET-OMat) chose its cut and starting positions, from which r²SCAN relaxed it, with its middle held. A reconstruction may have been missed.", "The remaining notes are on the crystal's structure and ground state.", "In an intermetallic compound, boride, carbide or silicide of a transition metal, the gap in r²SCAN can be too wide as well as too narrow."], "caution": "Some of these results are doubtful; see the notes after them.", "structure": {"cell": {"a": 10.888}, "sites": [["Ni", "1a", 0, 0, 0], ["Si", "4e", 0.1268, 0.1268, 0.1268], ["Si", "4e", 0.2513, 0.2513, 0.2513], ["Si", "4e", 0.625, 0.625, 0.625], ["Si", "4e", 0.7499, 0.7499, 0.7499], ["Si", "6f", 0.2493, 0, 0], ["Si", "6g", 0.2501, 0.5, 0.5], ["Si", "12h", 0.2496, 0.5, 0], ["Si", "12i", 0.125, 0.125, 0.6256], ["Si", "12i", 0.3753, 0.3753, 0.1247]], "relaxed_in": "r²SCAN", "starting_structure": "a calculated one from the Open Quantum Materials Database", "slab": {"atoms": 130, "thickness_A": 21.8, "surface_cell": {"a": 10.89, "b": 10.89, "gamma": 90.0}}}, "values": {"mean_surface_energy_J_per_m2": 1.78, "ionisation_energy_eV": [5.48, 4.8], "electron_affinity_eV": [4.94, 4.26], "ionisation_energy_hse06_eV": [5.77, 5.0], "electron_affinity_hse06_eV": [4.78, 4.01], "work_function_eV": [5.3, 4.62], "mean_tensile_surface_stress_averaged_over_directions_N_per_m": 1.0, "outer_atoms_move_out_from_slab_middle_A": [{"Si": {"least": -0.51, "greatest": 0.23}}, {"Si": {"least": -0.5, "greatest": 0.29}}]}, "ground_state": {"method": "r²SCAN", "program": "dft", "energy_above_hull_meV_per_atom": 30, "magnetic_order": "none"}, "notes_on_the_results": {"notes": ["Relaxing forms new Si–Si bonds of 2.28 Å in place of severed ones.", "It moves Si atoms by up to 1.1 Å, so the values are of a face that has rearranged, and may no longer end as it was cut.", "The slab has no gap, because its faces have states of their own or charge passes between them. Moments or a larger reconstruction could open a gap and lower the energy.", "HSE06 was run on a mesh that is coarse for a slab with no gap, so its band edges are less sure.", "Another cut of this face gives 1.82 J/m², as the mean of its two sides."]}, "run_times": {"this_property": ["The learned potential PET-OMat, first guess at the structure, which DFT may not use (65 atoms): 10 s on 4 vCPUs (Intel Xeon).", "The learned potential PET-OMat, screening and relaxations of candidate slabs, 5 runs: from 14 s (at most 128 atoms) to 6.9 min (at most 200 atoms, 6 faces) on 16 vCPUs, summing to 13 min.", "r²SCAN single point, 35 runs: from 21 s (65 atoms, 4 k-points, cell with vacuum) to 11 min (195 atoms, 20 k-points, cell with vacuum) on 16 vCPUs (Intel Xeon), summing to 1.9 h.", "r²SCAN relaxation in a fixed cell, 18 runs (cell with vacuum): from 64 s (65 atoms, 9 k-points, 7 steps) to 15 min (195 atoms, 12 k-points, 7 steps) on 16 vCPUs (Intel Xeon), summing to 83 min.", "HSE06 single point (65 atoms, 4 k-points): 15 s on 32 vCPUs (AMD EPYC).", "r²SCAN single point with band energies, 3 runs: from 18 s (65 atoms, 3×3×3 k-mesh, bands at 1 k-point) to 10 min (195 atoms, 20 k-points, bands at 12 k-points, cell with vacuum) on 16 vCPUs (Intel Xeon), summing to 18 min.", "HSE06 single point, 5 runs (4 k-points, cell with vacuum): from 2.6 min (65 atoms) to 12 min (130 atoms) on 16 vCPUs (Intel Xeon), summing to 36 min.", "Together these used 70 vCPU-hours.", "These runs were for 6 cuts of its faces together."]}}